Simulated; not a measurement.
{"formula": "ErCo2Si2", "space_group": "I4/mmm", "property": "vacancy", "of": {"defect": "Er vacancy", "charge": 0}, "method": {"name": "r²SCAN supercell, relaxed in a fixed cell", "program": "our DFT code", "known_error": "In 25 pure metals the vacancy's energy was 0.3 eV from the measured one on average and up to 1.1 eV off; no alloy or metallic compound was checked, and of magnetic compounds only two oxides, whose O vacancies were 0.3 and 0.9 eV too high."}, "notes": ["It is in a supercell of 60 atoms that repeats every 9.7 Å.", "The 4f electrons of Er are held in the core, so their moments are left out, and their number can't change beside a vacancy.", "In the compound the chemical potential of Er is at most its element's, and wherever it is lower, the vacancy costs less by as much.", "The remaining notes are on the crystal's structure and ground state.", "Er is calculated as trivalent, with its 4f electrons held in the core, so their moment and levels are left out. Its PAW file is pslibrary's, regenerated with an added f projector that was set by agreement with VASP."], "structure": {"cell": {"a": 3.828, "c": 9.656}, "sites": [["Er", "2a", 0, 0, 0], ["Co", "4d", 0, 0.5, 0.25], ["Si", "4e", 0, 0, 0.3718]], "relaxed_in": "r²SCAN", "starting_structure": "a measured one from the Crystallography Open Database"}, "values": {"formation_energy_with_its_atom_put_in_its_element_eV": 4.75, "the_same_with_no_atom_moved_eV": 4.84, "element_as": "hcp Er (space group P6_3/mmc; taken without spin, though weak 5d moments would lower that metal by about 20 meV per atom in r²SCAN with 4f frozen)", "change_of_net_moment_without_4f_moments_muB": 0.0}, "ground_state": {"method": "r²SCAN", "program": "our DFT code", "energy_above_hull_meV_per_atom": 0, "magnetic_order_without_4f_moments": "none"}, "notes_on_the_results": {"notes": ["Relaxing moves the nearest atoms: 8 Si by 0.05 Å inwards; 8 Co by 0.02 Å outwards.", "A learned potential (PET-OMat) gave DFT its first guess, and found no other low minimum by pushing the atoms around this vacancy."]}, "run_times": {"this_property": ["The learned potential PET-OMat, relaxations of a supercell with a vacancy (59 atoms, 1 defect position): 30 s on 16 vCPUs (Intel Xeon).", "Our DFT code, r²SCAN relaxation in a fixed cell, 2 runs (3×3×3 k-mesh, 4 steps): 36 s (60 atoms) and 41 s (59 atoms) on 16 vCPUs (Intel Xeon).", "Our DFT code, r²SCAN single point, 5 runs: from 23 s (59 atoms, 3×3×3 k-mesh, spin-polarised) to 1.7 min (59 atoms, 180 k-points) on 16 vCPUs, summing to 3.7 min.", "Our DFT code, r²SCAN single point (5 atoms, 324 k-points): 10 s on 4 vCPUs (Intel Xeon).", "Together these used 88 vCPU-minutes.", "Its runs, timed or not, include those on the perfect crystal, but not any shared ones behind its element's energy."]}}